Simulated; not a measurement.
{"formula": "Y5Ni2Pt", "space_group": "I4/mcm", "property": "Bader charges", "method": {"name": "r²SCAN, with Bader's analysis of the density", "program": "our DFT code", "known_error": "In our tests on over 100 crystals, our DFT code's and VASP's mean charges of an element differed by 0.01 e in the median, and by about 0.3 e at most, in perchlorates, where our DFT code's match a calculation with all the electrons."}, "notes": ["Sites are numbered by element in the order of the structure's list, and are given only where an element's atoms differ by 0.05 e or more.", "A Bader charge is not an oxidation state: in a salt it's usually smaller, and in an alloy it also counts how the atoms share the space.", "Our own script averages the atoms' charges, and gives any maximum of the density on a bond between two like atoms of a non-metal or metalloid to those atoms.", "Electrons between the atoms, as in an electride, count as an atom's unless the density has a maximum there.", "The values leave out spin–orbit coupling."], "caution": "The crystal's structure or ground state is in some doubt; see the notes after the results.", "values": {"mean_charges_e": {"Y": 1.38, "Ni": -1.89, "Pt": -3.09}, "charges_of_unlike_sites_e": {"Y1": 1.27, "Y2": 1.4}, "mean_basin_volumes_Å3": {"Y": 18.4, "Ni": 25.9, "Pt": 41.2}}, "structure": {"cell": {"a": 7.074, "c": 14.796}, "sites": [["Y", "4c", 0, 0, 0], ["Y", "16l", 0.1745, 0.6745, 0.1447], ["Ni", "8h", 0.3827, 0.8827, 0], ["Pt", "4a", 0, 0, 0.25]], "relaxed_in": "r²SCAN", "starting_structure": "a calculated one from the Alexandria database"}, "ground_state": {"method": "r²SCAN", "program": "our DFT code", "energy_above_hull_meV_per_atom": 34, "magnetic_order": "ferromagnetic", "kind_of_order_is_decided_in_this_method": false}, "notes_on_the_results": {"notes": ["The remaining notes are on the crystal's structure and ground state.", "The magnetic order is undecided, since a rougher run with opposed spins, which are slight within the atomic spheres, ended near or below parallel spins and wasn't followed up. DFT often gives a metal weak moments that the real one lacks, so this one's may not be real."]}, "run_times": {"this_property": ["Our DFT code, r²SCAN single point with Bader charges (16 atoms, 245 k-points, spin-polarised): 52 s on 16 vCPUs (Intel Xeon)."]}}